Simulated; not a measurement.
{"material": "Im-3m Ta(100) on Pnnm CuSe₂(010)", "family": "joints between two conductors", "design": {"substrate": "CuSe2", "film": "Ta", "fit": 1}, "method": "One abrupt interface between two stoichiometric slabs in vacuum, at 0 K, with the film strained to the substrate. Indices are on the axes of each space group's standard setting. Each crystal was relaxed beforehand in r²SCAN+rVV10 in VASP. The learned potential PET-MAD ranked its faces and endings, and with D3 chose the arrangement, and but for magnetic metals and some other magnets set the film's thinning and inner displacements and each slab's far face, which DFT holds as they are. r²SCAN+rVV10 in our DFT code (PAW, 480 eV, dipole correction) relaxed up to 6 Å on each side of the interface, and the same atoms of each slab alone, for up to three pairs of endings. The values are those of the pair with the highest work of separation less the cost of its two cuts, which is the potential's less what the bare slabs gain in DFT.", "check_against_measurements": {"summary": "The works were compared with published values for 30 pairs. The 6 pairs of solid elements, whose values rest on estimated surface energies, were 0.27 J/m² off (root mean square), but the 24 of a metal on a carbide, nitride or boride, mostly measured as liquid drops and then raised by 28% (the median by which the solid metals' calculated surface energies exceed their liquids' measured surface tensions), were 1.3 J/m² too high on average, and their differences hardly beat predicting none (1.15 against 1.26 J/m²). The work functions of 41 faces, nearly all of elements, were 0.31 eV off, and 0.11 eV too low on average. Works between other compounds, and the distance, are unchecked. About a fifth of the library was added after this comparison: most of its magnets, ordered alloys and semimetals, every crystal of over 24 atoms, and those with Pr, Nd or a noble gas.", "properties": {"work of separation": {"bar": "missed, with an error in a change of 1.18 J/m², against a bar of 0.45 and 1.44 for predicting no change", "least_change_taken_as_resolved": "1.45 J/m²"}, "contact potential": {"bar": "missed, with an error in a change of 0.41 eV, against a bar of 0.30 and 0.82 for predicting no change", "least_change_taken_as_resolved": "0.45 eV"}}}, "warnings": ["Nothing tests how far the two crystals would react in time, or whether this interface could be grown. Other faces, endings or oxygen contents can give very different values."], "caution": "Some of these results are doubtful; see the notes after them.", "substrate": {"formula": "CuSe2", "space_group": "Pnnm", "lattice_lengths_A": [5.006, 6.195, 3.737], "face": "(010)", "cells_in_the_ending": 1, "outer_planes_before_relaxing": "Se, Cu at 0.7 Å, Se at 1.4 Å", "on_the_relaxed_bare_face": "each element's outermost atom lies at a depth of 0.0 Å for Se and 0.9 Å for Cu", "bare_work_function_eV": 5.24}, "film": {"formula": "Ta", "space_group": "Im-3m", "lattice_lengths_A": [3.294, 3.294, 3.294], "face": "(100)", "cells_in_the_ending": 1, "outer_planes_before_relaxing": "Ta, Ta at 1.6 Å", "note": "The lattice lengths are the unstrained crystal's, and the bare levels the strained film's.", "bare_work_function_eV": 3.84}, "fit": "10 cells of Ta(100) on 6 of CuSe₂(010), with [02-1] along [001], in 112.2 Å² and 142 atoms; the film is strained by +1.9% and +1.5% in the plane and −2.3% along its normal", "values": {"work_of_separation_J_per_m2": 4.77, "shortest_distance_across_A": 2.61, "contact_potential_eV": -1.41}, "standard_errors": {}, "definitions": {"work_of_separation_J_per_m2": "The energy to part the interface into two relaxed slabs, with the film still strained.", "shortest_distance_across_A": "The shortest distance between an atom of the substrate and one of the film.", "contact_potential_eV": "The film's work function less the substrate's, on the bare faces that join."}, "search": ["the learned potential PET-MAD, with D3's dispersion, relaxed 32 placings, and has a work of separation of 4.58 J/m² for this one", "CuSe₂ ends, before relaxing and in one cell of its face, in Se, Cu at 0.7 Å, Se at 1.4 Å"], "other_endings": [], "bonding": "shortest distance across 2.61 Å (Ta–Se, the film's atom first); contacts within 1.17 times their covalent radii and 0.7 Å of both atoms' shortest: Ta–Se 46.3 per nm² at 2.61–3.09 Å, Ta–Cu 1.8 per nm² at 2.77–3.31 Å", "structure": {"cell_A": [[7.474, 0.0, 0.0], [0.0, 15.018, 0.0], [0.0, 0.0, 35.84]], "symbols": "Se Cu Se Se Cu Se Se Cu Se Se Cu Se Se Cu Se Se Cu Se Se Cu Se Se Cu Se Se Cu Se Se Cu Se Se Cu Se Se Cu Se Se Cu Se Se Cu Se Se Cu Se Se Cu Se Se Cu Se Se Cu Se Se Cu Se Se Cu Se Se Cu Se Se Cu Se Se Cu Se Se Cu Se Ta Ta Ta Ta Ta Ta Ta Ta Ta Ta Ta Ta Ta Ta Ta Ta Ta Ta Ta Ta Ta Ta Ta Ta Ta Ta Ta Ta Ta Ta Ta Ta Ta Ta Ta Ta Ta Ta Ta Ta Ta Ta Ta Ta Ta Ta Ta Ta Ta Ta Ta Ta Ta Ta Ta Ta Ta Ta Ta Ta Ta Ta Ta Ta Ta Ta Ta Ta Ta Ta", "substrate_atoms": 72, "positions_from_the_learned_potential_A": [[7.47, 3.91, 6.85], [1.86, 2.55, 7.76], [7.47, 0.89, 8.12], [1.86, 3.47, 10.04], [7.47, 0.02, 10.67], [1.86, 1.56, 11.4], [7.38, 4.26, 13.06], [1.73, 2.8, 13.41], [0.77, 1.08, 14.66], [1.51, 3.66, 18.22], [2.35, 14.78, 15.88], [4.43, 2.13, 18.41], [7.47, 8.92, 6.85], [1.86, 7.56, 7.76], [7.47, 5.89, 8.12], [1.86, 8.47, 10.04], [7.47, 5.03, 10.67], [1.86, 6.57, 11.4], [7.33, 9.04, 13.14], [1.8, 7.52, 13.78], [0.06, 6.04, 14.67], [1.2, 8.25, 16.89], [7.42, 4.54, 16.51], [3.04, 6.59, 18.45], [7.47, 13.93, 6.85], [1.86, 12.56, 7.76], [7.47, 10.9, 8.12], [1.86, 13.48, 10.04], [7.47, 10.03, 10.67], [1.86, 11.57, 11.4], [0.13, 14.28, 13.21], [1.74, 12.46, 13.74], [7.23, 11.02, 14.49], [2.99, 14.17, 18.3], [7.12, 9.93, 16.52], [1.42, 11.09, 18.4], [3.73, 3.91, 6.85], [5.6, 2.55, 7.76], [3.73, 0.89, 8.12], [5.6, 3.47, 10.04], [3.73, 0.02, 10.67], [5.6, 1.56, 11.4], [3.62, 4.13, 13.14], [5.55, 2.73, 13.52], [4.37, 0.41, 14.88], [5.84, 2.92, 15.88], [6.28, 14.2, 15.33], [7.38, 0.71, 18.31], [3.73, 8.92, 6.85], [5.6, 7.56, 7.76], [3.73, 5.89, 8.12], [5.6, 8.47, 10.04], [3.73, 5.03, 10.67], [5.6, 6.57, 11.4], [3.62, 9.09, 13.37], [5.54, 7.45, 13.72], [3.73, 6.02, 14.63], [5.17, 9.17, 17.59], [4.51, 4.76, 16.4], [5.97, 5.33, 18.38], [3.73, 13.93, 6.85], [5.6, 12.56, 7.76], [3.73, 10.9, 8.12], [5.6, 13.48, 10.04], [3.73, 10.03, 10.67], [5.6, 11.57, 11.4], [3.71, 13.92, 13.14], [5.33, 12.24, 13.72], [3.42, 10.98, 14.8], [0.63, 13.28, 16.45], [3.03, 9.87, 16.86], [5.79, 12.57, 18.34], [3.68, 11.9, 28.99], [5.93, 12.65, 27.6], [3.69, 11.9, 25.95], [5.93, 12.66, 24.32], [3.67, 11.9, 22.7], [5.91, 12.62, 21.12], [3.62, 11.87, 19.56], [5.18, 14.91, 28.99], [7.42, 0.64, 27.6], [5.18, 14.91, 25.95], [7.43, 0.64, 24.32], [5.18, 14.9, 22.7], [7.42, 0.65, 21.11], [5.19, 14.89, 19.52], [0.69, 13.4, 28.99], [2.94, 14.16, 27.6], [0.7, 13.41, 25.95], [2.94, 14.16, 24.32], [0.68, 13.41, 22.71], [2.91, 14.13, 21.13], [0.65, 13.41, 19.33], [3.68, 4.39, 28.99], [5.93, 5.14, 27.6], [3.69, 4.4, 25.95], [5.93, 5.15, 24.32], [3.69, 4.39, 22.71], [5.96, 5.16, 21.17], [3.73, 4.37, 19.55], [6.67, 2.89, 28.99], [1.44, 3.64, 27.6], [6.68, 2.89, 25.95], [1.45, 3.65, 24.32], [6.7, 2.9, 22.71], [1.45, 3.68, 21.11], [6.7, 2.95, 19.5], [2.19, 1.39, 28.99], [4.43, 2.14, 27.6], [2.19, 1.39, 25.95], [4.44, 2.14, 24.32], [2.18, 1.38, 22.69], [4.44, 2.13, 21.17], [2.17, 1.39, 19.5], [5.18, 7.4, 28.99], [7.42, 8.15, 27.6], [5.18, 7.4, 25.95], [7.43, 8.15, 24.32], [5.19, 7.41, 22.73], [7.46, 8.16, 21.08], [5.22, 7.48, 19.59], [0.69, 5.89, 28.99], [2.94, 6.65, 27.6], [0.7, 5.9, 25.95], [2.94, 6.65, 24.32], [0.71, 5.89, 22.72], [2.97, 6.66, 21.18], [0.75, 5.95, 19.51], [6.67, 10.4, 28.99], [1.44, 11.15, 27.6], [6.68, 10.4, 25.95], [1.45, 11.15, 24.32], [6.67, 10.41, 22.71], [1.4, 11.14, 21.15], [6.58, 10.32, 19.48], [2.19, 8.9, 28.99], [4.43, 9.65, 27.6], [2.19, 8.9, 25.95], [4.44, 9.65, 24.32], [2.18, 8.9, 22.73], [4.38, 9.66, 21.13], [2.12, 8.83, 19.41]], "relaxed_positions_A": [[7.47, 3.91, 6.85], [1.86, 2.55, 7.76], [7.47, 0.89, 8.12], [1.86, 3.47, 10.04], [7.47, 0.02, 10.67], [1.86, 1.56, 11.4], [7.51, 4.33, 13.19], [1.77, 2.69, 13.5], [0.2, 1.12, 14.45], [1.48, 3.67, 18.46], [2.45, 14.18, 15.38], [4.35, 2.13, 18.52], [7.47, 8.92, 6.85], [1.86, 7.56, 7.76], [7.47, 5.89, 8.12], [1.86, 8.47, 10.04], [7.47, 5.03, 10.67], [1.86, 6.57, 11.4], [7.22, 9.07, 13.2], [1.74, 7.65, 13.59], [0.09, 6.26, 14.66], [-0.08, 8.16, 18.41], [7.51, 4.96, 16.55], [2.92, 6.65, 18.45], [7.47, 13.93, 6.85], [1.86, 12.56, 7.76], [7.47, 10.9, 8.12], [1.86, 13.48, 10.04], [7.47, 10.03, 10.67], [1.86, 11.57, 11.4], [0.18, 14.1, 13.07], [2.06, 12.61, 13.5], [6.93, 10.86, 14.76], [2.97, 14.17, 18.52], [6.42, 10.17, 16.91], [1.45, 11.08, 18.47], [3.73, 3.91, 6.85], [5.6, 2.55, 7.76], [3.73, 0.89, 8.12], [5.6, 3.47, 10.04], [3.73, 0.02, 10.67], [5.6, 1.56, 11.4], [3.79, 3.88, 13.4], [5.84, 2.54, 13.59], [4.29, 0.59, 15.34], [6.59, 2.82, 16.48], [6.22, 14.35, 15.57], [7.39, 0.65, 18.56], [3.73, 8.92, 6.85], [5.6, 7.56, 7.76], [3.73, 5.89, 8.12], [5.6, 8.47, 10.04], [3.73, 5.03, 10.67], [5.6, 6.57, 11.4], [3.62, 9.05, 13.44], [5.49, 7.42, 13.74], [3.79, 5.99, 14.74], [4.41, 9.66, 18.42], [5.08, 4.19, 15.44], [5.87, 5.23, 18.49], [3.73, 13.93, 6.85], [5.6, 12.56, 7.76], [3.73, 10.9, 8.12], [5.6, 13.48, 10.04], [3.73, 10.03, 10.67], [5.6, 11.57, 11.4], [3.88, 14.23, 13.32], [5.7, 12.68, 13.56], [3.52, 11.02, 14.81], [0.62, 13.46, 16.6], [1.49, 11.49, 15.71], [5.83, 12.63, 18.49], [3.66, 11.9, 29.21], [5.9, 12.65, 27.82], [3.67, 11.9, 26.17], [5.91, 12.65, 24.53], [3.67, 11.91, 22.92], [5.92, 12.66, 21.33], [3.65, 11.89, 19.72], [5.16, 14.9, 29.21], [7.4, 0.63, 27.82], [5.16, 14.9, 26.17], [7.4, 0.64, 24.53], [5.16, 14.91, 22.93], [7.4, 0.64, 21.36], [5.17, 14.92, 19.73], [0.67, 13.4, 29.21], [2.92, 14.15, 27.82], [0.68, 13.4, 26.17], [2.92, 14.15, 24.53], [0.68, 13.41, 22.93], [2.91, 14.15, 21.35], [0.68, 13.37, 19.57], [3.66, 4.39, 29.21], [5.9, 5.14, 27.82], [3.67, 4.39, 26.17], [5.91, 5.14, 24.53], [3.67, 4.39, 22.92], [5.91, 5.14, 21.33], [3.67, 4.41, 19.72], [6.65, 2.89, 29.21], [1.42, 3.64, 27.82], [6.66, 2.89, 26.17], [1.42, 3.64, 24.53], [6.66, 2.89, 22.92], [1.41, 3.64, 21.32], [6.64, 2.93, 19.57], [2.17, 1.38, 29.21], [4.41, 2.14, 27.82], [2.17, 1.39, 26.17], [4.41, 2.14, 24.53], [2.17, 1.39, 22.93], [4.42, 2.14, 21.35], [2.15, 1.38, 19.74], [5.16, 7.39, 29.21], [7.4, 8.14, 27.82], [5.16, 7.39, 26.17], [7.4, 8.15, 24.53], [5.16, 7.39, 22.92], [7.41, 8.14, 21.32], [5.16, 7.44, 19.7], [0.67, 5.89, 29.21], [2.92, 6.64, 27.82], [0.68, 5.89, 26.17], [2.92, 6.64, 24.53], [0.68, 5.89, 22.91], [2.92, 6.65, 21.33], [0.68, 5.9, 19.66], [6.65, 10.4, 29.21], [1.42, 11.15, 27.82], [6.66, 10.4, 26.17], [1.42, 11.15, 24.53], [6.66, 10.4, 22.91], [1.43, 11.16, 21.34], [6.66, 10.4, 19.66], [2.17, 8.89, 29.21], [4.41, 9.64, 27.82], [2.17, 8.9, 26.17], [4.41, 9.65, 24.53], [2.17, 8.89, 22.92], [4.41, 9.65, 21.33], [2.16, 8.87, 19.71]], "largest_force_eV_per_A": 0.075}, "notes_on_the_results": {"warnings": ["The joined cell has rearranged, moving an atom of Cu in CuSe₂ by 3.0 Å, and another search could end elsewhere.", "The crystals have begun to react or mix, and the values include that. These atoms have lost at least half of their shortest bonds to their own crystal, and are bonded to the other: 10 Se of CuSe₂ (from Cu to Ta).", "In the joined cell, through much of the slab of CuSe₂, some distances between neighbours have changed by about 0.5 Å beyond any strain, so it may no longer have the structure that is named."]}, "run_times": ["structure search with the learned potential PET-MAD and D3 (142 atoms): 319 s on 16 vCPUs (AMD EPYC).", "r²SCAN+rVV10 relaxation of a slab in our DFT code, 3 runs (70 to 142 atoms): 103 to 1,558 s each on 16 vCPUs (AMD EPYC, Intel Xeon).", "r²SCAN+rVV10 single point of a slab in our DFT code, 3 runs (70 to 142 atoms): 46 to 233 s each on 16 vCPUs (AMD EPYC)."]}